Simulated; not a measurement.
{"formula": "EuV2O6", "space_group": "C2/m", "property": "plasma frequency and Fermi velocity", "method": {"name": "r²SCAN", "program": "The DFT code and BoltzTraP2 26.3.1", "known_error": "In our tests on 28 metals, its plasma frequencies missed the measured ones by 13% in the median and were mostly too high, most of all in the magnets Fe and FeSn, at 1.7 and 2.6 times the measured."}, "notes": ["BoltzTraP2 interpolated the bands from 1242 irreducible k-points. The sums over the Fermi surface are at 300 K, without spin–orbit coupling. The plasma frequency is Drude's, unscreened. All electrons are taken to have one mean free path λ, which isn't calculated. Correlations that make electrons heavier are left out.", "r²SCAN puts europium's filled 4f states too high, so the real crystal may be a semiconductor, with no Fermi surface.", "These are the figures of the magnetic order that is given, and can change much with that order.", "The remaining notes are on the crystal's structure and ground state.", "r²SCAN can make the volume of a compound of divalent Eu 5% too small. It also binds trivalent Eu too weakly, by about 0.6 eV for each Eu atom beyond its usual error, in our test against measurement.", "r²SCAN can choose the wrong magnetic order in a metal."], "caution": "Some of these results are doubtful; see the notes after them.", "structure": {"cell": {"a": 10.431, "b": 3.718, "c": 7.048, "beta": 104.35}, "sites": [["Eu", "2a", 0, 0, 0], ["V", "4i", 0.2388, 0, 0.6668], ["O", "4i", 0.0972, 0, 0.7248], ["O", "4i", 0.2361, 0, 0.3898], ["O", "4i", 0.3655, 0, 0.8769]], "relaxed_in": "r²SCAN", "starting_structure": "a guess, made by putting other elements into another crystal's structure, and relaxing or resizing it with learned potentials"}, "values": {"plasma_frequency_eV": 0.44, "rms_fermi_velocity_1e5_m_per_s": 0.68, "resistivity_times_mean_free_path_1e-16_ohm_m2": 197, "lowest_plasma_frequency_eV": 0.13, "highest_plasma_frequency_eV": 0.61, "resistivity_times_mean_free_path_along_best_axis_1e-16_ohm_m2": 100, "resistivity_times_mean_free_path_along_worst_axis_1e-16_ohm_m2": null, "spin_polarisation_of_current_percent": 100}, "ground_state": {"method": "r²SCAN", "program": "dft", "energy_above_hull_meV_per_atom": 23, "magnetic_order": "ferromagnetic"}, "notes_on_the_results": {"notes": ["The plasma frequency is 0.61 eV along b, 0.43 at 24° from [101] and 0.13 along [10−1], with a root mean square of 0.44.", "The resistivity times λ is 100 × 10⁻¹⁶ Ω m² along b, 226 at 25° from [101] and 1300 at 3° from [10−1], with a harmonic mean of 197. A product of over 999 isn't given as a value, since it is only rough, and the k-mesh's noise can make it far too low.", "The mean plasma frequency is 0.44 eV for the majority spin and 0.00 eV for the minority spin, which add in squares. In these sums the two spins have 0.23 and 0.00 states per eV and atom. With one relaxation time, the current's spin polarisation is 100%, in favour of the majority spin.", "A plasma frequency under 0.2 eV may be mostly the k-mesh's noise.", "The remaining notes are on the crystal's structure and ground state.", "Another structure of this formula, one built by analogy with a form of SrV₂O₆, in space group Pnma, lies 7 meV per atom below the crystal.", "Its Eu has a moment of about 6 μB, which marks it as trivalent, or nearly so. The real trivalent ion has no moment in its ground state, since its orbital moment, which is left out here, cancels its spin. r²SCAN also puts its one empty majority-spin 4f level at or just above the Fermi level, which closes any real gap or makes it far too narrow.", "r²SCAN puts europium's filled 4f states too high, which often closes a gap, and then makes its magnetic order unreliable. In that functional the crystal's electrons nearly fill whole bands, so the real one may well be a semiconductor."]}, "run_times": {"this_property": ["r²SCAN single point with band energies, 6 runs (9 atoms, 960 k-points, spin-polarised): from 18 s (bands at 181 k-points) to 81 s (bands at 320 k-points) on 16 vCPUs, summing to 3.0 min.", "BoltzTraP2, band interpolation and Boltzmann transport, 3 runs (9 atoms, 5 bands): from 4 s (431 irreducible k-points) to 8 s (1,242 irreducible k-points) on 4 vCPUs (Intel Xeon), summing to 17 s.", "Together these used 49 vCPU-minutes."]}}